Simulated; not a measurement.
{"formula": "SrIrF6", "space_group": "Fm-3m", "property": "band gap and magnetic moments under pressure", "method": {"name": "r²SCAN, from cells of slightly less and more volume with the shape and atoms relaxed, at 0 K", "program": "The DFT code (and the DFT code for the ground state's spin–orbit coupling)", "known_error": "In our tests of r²SCAN on nine mostly stiff crystals without moments, the gap's dE/d ln V was on average 1.0 eV from the measured one and its dE/dP 7 meV per GPa, though a soft crystal's error per GPa can be many times that, and those tests say nothing of a magnet's slopes."}, "notes": ["The slopes leave out spin–orbit coupling, which can change them.", "The remaining notes are on the crystal's structure and ground state.", "r²SCAN can choose the wrong magnetic order, or give one to a crystal that really has none."], "caution": "Some of these results are doubtful; see the notes after them.", "values": {"gap_slope_with_pressure_meV_per_GPa": -15.4, "gap_slope_with_log_volume_eV": 0.8, "least_direct_gap_slope_with_log_volume_eV": 0.8, "log_moment_slope_with_log_volume": 0.03, "hydrostatic_bulk_modulus_GPa": 52.3}, "structure": {"cell": {"a": 8.681}, "sites": [["Sr", "4a", 0, 0, 0], ["Ir", "4b", 0.5, 0.5, 0.5], ["F", "24e", 0.2766, 0, 0]], "relaxed_in": "r²SCAN", "starting_structure": "a calculated one from the Alexandria database"}, "ground_state": {"method": "r²SCAN", "program": "The DFT code, and the DFT code for spin–orbit coupling, in r²SCAN's locally collinear form", "energy_above_hull_meV_per_atom": 47, "band_gap_eV": 0.43, "band_gap_with_spin_orbit_eV": 0.65, "magnetic_order": "ferromagnetic", "kind_of_order_is_decided_in_this_method": false}, "notes_on_the_results": {"notes": ["With 2% less and more volume (steps of 0.02 in ln V), and the shape and atoms relaxed, in the same magnetic order, the pressure changes by +1.11 and −0.98 GPa, which is a bulk modulus of 52.3 GPa.", "The r²SCAN gap changes by −16 meV when squeezed and by +16 meV when stretched, so dE/d ln V is 0.80 eV and dE/dP is −15.4 meV per GPa.", "The gap stays direct, so the least direct gap has nearly the same slope.", "The integral of the spin density's size, which is 0.14 μB per atom, changes by −0.06% when squeezed and by +0.05% when stretched, so d ln m/d ln V is 0.03. The net moment doesn't change.", "Its elastic constants didn't settle whether the structure is mechanically stable, and these results are for it with its symmetry kept.", "A slope of under 1 eV in the volume is within the method's error, so even its sign is unsure.", "The remaining notes are on the crystal's structure and ground state.", "The crystal lies 47 meV per atom above another structure of this formula, one built by analogy with a form of BaIrF₆, in space group P-1.", "The magnetic order is undecided, since the lowest states are too close to rank with confidence.", "The gap depends on the order: in r²SCAN and on the same k-points, another state, with opposed spins and no net moment, has a gap that is 0.07 eV wider.", "A distortion to a lower symmetry shifts atoms by up to 0.04 Å, which is averaged out in the structure that is given.", "Without a U, the gap in r²SCAN of a compound with moments on an open d shell can be several times too narrow.", "In a run with spin–orbit coupling, the spin density nearly cancels within each atom and over the cell, but it doesn't vanish. The magnetic orders were compared without the coupling, which can change which is lowest.", "The two runs' gaps are 0.68 eV with the coupling and 0.46 eV without it, and the gap that is given adds that change to the ground state's own.", "With spin–orbit coupling, Ir's spin density can point many ways within each atom, and r²SCAN has no unique form for that. The run with it takes the locally collinear form, which follows the spin's direction at each point. The gap and Ir's spin can depend strongly on that choice, and on the code. The projected form, which is the DFT code's default and takes only the spin along one axis, tends to give narrower gaps, and the multicollinear form wider ones. None is known to be the most accurate."]}, "run_times": {"this_property": ["r²SCAN relaxation in a fixed cell, 5 runs (16 atoms, 108 k-points, spin-polarised): from 16 s (4 steps) to 28 s (5 steps) on 16 vCPUs (AMD EPYC), summing to 1.8 min.", "r²SCAN single point, 3 runs (8 atoms, 6×6×6 k-mesh, spin-polarised): 6 to 12 s each on 4 vCPUs (AMD EPYC), summing to 24 s.", "r²SCAN single point with band energies, 3 runs (8 atoms, 6×6×6 k-mesh, spin-polarised): from 9 s (bands at 38 k-points) to 10 s (bands at 37 k-points) on 4 vCPUs (AMD EPYC), summing to 28 s.", "Together these used 32 vCPU-minutes."]}}